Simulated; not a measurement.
{"material": "amorphous Al₄₉Y₂₉Hf₂₂ oxide", "nominal_atomic_percent": {"Al": 18.77, "Hf": 8.43, "O": 61.69, "Y": 11.11}, "how_its_cells_were_made": "The learned potential PET-MAD-S 1.6 cooled 6 melts of about 100 atoms (starting temperature 4300 to 4400 K) at 94 to 98 K/ps, with its pressure corrected to DFT's, to 45% of their starting temperature, and then to 300 K in a few ps. VASP, in r²SCAN+rVV10 without spin, then relaxed each glass's atoms and volume at 0 K. Springs kept the hot anions from pairing. So fast a quench leaves more disorder than a real glass has, and the composition may really crystallise or unmix.", "cell": "Number 6 of 6. One cell's values scatter about the glass's.", "atoms_in_the_cell": {"Al": 19, "Hf": 9, "O": 63, "Y": 11}, "structure": {"method": "A learned potential's quench, last relaxed in r²SCAN+rVV10 by our DFT code.", "cubic_cell_side_angstrom": 10.812, "positions_angstrom": {"Al": [[2.84, 9.85, 5.88], [5.57, 10.23, 5.89], [3.33, 4.08, 8.24], [7.22, 1.87, 1.57], [7.92, 5.2, 6.97], [3.81, 3.69, 5.0], [7.89, 0.4, 7.57], [1.06, 2.49, 9.53], [7.86, 4.54, 1.13], [1.92, 1.93, 6.49], [2.42, 1.26, 3.4], [7.89, 3.36, 4.07], [3.97, 8.24, 3.58], [2.7, 5.87, 2.95], [10.57, 6.23, 1.9], [5.05, 0.09, 2.7], [1.02, 0.22, 0.37], [6.37, 10.79, 10.49], [0.1, 8.17, 10.35]], "Hf": [[6.04, 2.67, 7.19], [9.04, 2.51, 9.95], [2.23, 5.25, 0.03], [2.68, 7.45, 8.27], [5.55, 5.03, 2.62], [3.55, 0.44, 8.64], [9.01, 7.36, 4.35], [9.57, 2.65, 6.7], [10.34, 1.84, 2.37]], "O": [[10.49, 1.36, 0.29], [7.75, 3.51, 5.83], [1.26, 5.28, 2.09], [4.9, 6.71, 3.63], [1.39, 0.47, 2.05], [7.77, 6.35, 5.62], [6.61, 10.6, 8.73], [3.29, 6.97, 10.38], [4.28, 9.36, 2.29], [9.78, 0.08, 3.01], [10.73, 3.86, 10.04], [5.32, 3.82, 4.18], [8.79, 2.93, 1.36], [7.93, 4.27, 10.11], [2.07, 8.41, 6.58], [6.44, 4.54, 7.69], [1.22, 2.6, 3.11], [2.15, 5.4, 8.59], [10.15, 5.86, 3.73], [2.34, 2.58, 8.12], [10.45, 1.95, 8.46], [6.12, 3.32, 1.27], [2.38, 7.6, 3.13], [5.81, 10.59, 4.2], [7.66, 8.44, 3.41], [4.63, 6.88, 7.84], [10.01, 7.89, 2.33], [3.33, 9.27, 8.98], [4.89, 2.04, 8.66], [9.06, 9.97, 8.15], [6.32, 0.29, 1.53], [4.22, 4.36, 9.76], [7.94, 2.15, 8.13], [2.95, 2.14, 5.03], [6.62, 0.87, 6.32], [6.36, 8.87, 10.7], [6.51, 5.99, 0.94], [0.54, 6.55, 0.11], [1.9, 0.81, 9.83], [3.92, 1.43, 2.46], [7.8, 6.49, 8.35], [4.19, 3.83, 6.71], [4.14, 10.78, 6.75], [9.18, 0.71, 6.15], [0.62, 8.06, 8.69], [10.1, 8.8, 5.11], [9.11, 5.78, 1.05], [2.24, 10.45, 4.31], [3.72, 5.09, 1.67], [0.95, 9.31, 0.53], [0.63, 2.99, 6.1], [9.15, 8.06, 10.29], [2.74, 4.97, 4.46], [7.61, 1.27, 10.68], [6.7, 8.96, 6.45], [7.55, 4.73, 2.99], [4.54, 0.27, 10.49], [7.46, 1.81, 3.34], [2.22, 3.21, 10.79], [4.27, 8.79, 5.22], [1.72, 0.24, 6.92], [9.64, 2.98, 4.07], [9.5, 4.6, 7.45]], "Y": [[7.56, 8.61, 8.69], [9.66, 5.68, 9.5], [4.1, 8.84, 0.18], [0.71, 9.36, 3.0], [0.05, 9.59, 7.05], [4.23, 2.48, 0.37], [7.89, 7.8, 1.28], [0.61, 4.25, 4.33], [5.93, 5.64, 9.51], [8.04, 10.7, 4.35], [5.66, 7.12, 5.92]]}}, "density": {"method": "The volume that VASP's r²SCAN+rVV10 gave after the learned potential's quench.", "known_error": "It was 4% from the measured density (root mean square) in 45 oxide glasses and dense films.", "g_per_cm3": 5.39}, "thermal_conductivity": {"method": "Calculated by the harmonic theory of Allen and Feldman, in r²SCAN+rVV10 without spin, by our plane-wave PAW DFT code. That relaxed the cell's atoms again at its volume, to 0.003 eV/Å, and found its force constants by perturbation theory, at 500 eV and Γ. They were interpolated to 4×4×4 wavevectors, with the long-ranged forces of the Born charges. A mode's diffusivity sums its couplings to the others by the heat flux, and we gave that sum's delta function a Gaussian's standard deviation of 1.2 meV, which is four spacings of the lower half of the modes. The modes have Bose–Einstein statistics, and the structure is frozen at every temperature. Anharmonicity, the long free paths of sound waves, any electrons' heat and a film's interfaces are left out.", "known_error": "It usually reads low, and it failed its check on films. For about 55 bulk oxide glasses at room temperature, it gave a median 0.8 of the measured value, and 0.65 to 1.1 for eight in ten. About a quarter of those were measured as diffusivities, which we multiplied by our own heat capacities. For 19 oxide and nitride films the median was 0.8 too, but that range was 0.5 to 1.6, and it predicted the changes between one laboratory's films no better than assuming none. In–Zn and In–Ga–Zn oxides read 0.45 to 0.75, and no oxide of Hf or Zr could be checked. Other temperatures are nearly unchecked, and the cold values can be much lower still, as Si₃N₄'s was at 100 K.", "at_300_k_w_per_m_k": 0.876, "along_x_y_and_z_at_300_k_w_per_m_k": [0.838, 0.895, 0.897], "by_temperature_w_per_m_k": {"100 K": 0.391, "150 K": 0.568, "200 K": 0.703, "250 K": 0.803, "300 K": 0.876, "400 K": 0.97, "500 K": 1.02, "600 K": 1.06}}, "dielectric_response": {"method": "Perturbation theory in r²SCAN+rVV10 by our DFT code, on a shifted 2×2×2 mesh, with the ions' part from the harmonic modes at Γ. One soft mode can dominate that part in a cell.", "known_error": "These weren't themselves checked against measurements. In 356 oxide cells both constants were a median 2% above those of a method in VASP, whose static constant erred by about 25% against measured oxides. That one was 1.6 to 1.8 times too high for five of nine films with much La or Zr, and only 0.4 to 0.6 of the four highest measured constants, those of Nb₂O₅, SrTa₂O₆, LaLuO₃ and a bismuth borate.", "electronic_dielectric_constant": 3.47, "static_dielectric_constant": 13.7, "mean_born_charges_e": {"Al": 2.8, "Hf": 4.63, "O": -2.15, "Y": 3.7}}, "run_times": ["r²SCAN+rVV10 relaxation, perturbation theory with a field and Allen–Feldman sums in our DFT code (102 atoms): 601 s on 16 vCPUs (AMD EPYC)."]}